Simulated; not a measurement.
{"formula": "YTi4Ir5", "space_group": "P4/mmm", "property": "Mössbauer parameters", "of": {"nucleus": "193Ir"}, "method": {"name": "r²SCAN", "program": "our DFT code", "known_error": "In our tests its isomer shifts missed 7 measured ones by 0.12 mm/s on average, of a range of 2.5, but none was in an alloy."}, "notes": ["The parameters are for atoms at rest. They are calculated with harder PAW data than usual. Velocities are for the γ ray of 73 keV. The splitting has the sign of eQVzz, for the ground level's tabulated quadrupole moment Q of +751 mb (Stone, IAEA, INDC(NDS)-0833, 2021). A site's number counts its element's sites in the structure's order.", "The hyperfine field rests on the calculated magnetic order, leaves out its orbital and dipolar parts, which can be as large, and isn't given as a value. It has hardly been tested at this nucleus, and may be several times off.", "The isomer shift is against Ir metal, from the density at the nucleus by a straight line that is fitted to the measured shifts of 7 sites. So few sites make the known error itself unsure, and five of them are complex ions, which we calculated in salts of our own choice. We have compared this nucleus's splitting with measurement in only one oxide, where they agreed.", "Spin–orbit coupling is left out, which can move the gradients at and beside Ir. In our tests it moved some heavy elements' by next to nothing, and Bi's in Bi₂Se₃ by over half.", "In our repeats, our DFT code's and VASP's largest splittings of this nucleus differed by over a quarter in 8 of 34 crystals."], "caution": "Some of these results are doubtful; see the notes after them.", "values": {"sites": {"Ir1": {"isomer_shift_mm_per_s": 1.34, "contact_hyperfine_field_T": null}, "Ir2": {"isomer_shift_mm_per_s": 1.21, "contact_hyperfine_field_T": null}, "Ir3": {"isomer_shift_mm_per_s": 1.26, "contact_hyperfine_field_T": null}}, "mean_isomer_shift_mm_per_s": 1.26}, "structure": {"cell": {"a": 3.096, "c": 16.588}, "sites": [["Y", "1a", 0, 0, 0], ["Ti", "2g", 0, 0, 0.2164], ["Ti", "2g", 0, 0, 0.4069], ["Ir", "1d", 0.5, 0.5, 0.5], ["Ir", "2h", 0.5, 0.5, 0.1318], ["Ir", "2h", 0.5, 0.5, 0.3159]], "relaxed_in": "r²SCAN", "starting_structure": "a calculated one from the Alexandria database"}, "ground_state": {"method": "r²SCAN", "program": "our DFT code", "energy_above_hull_meV_per_atom": 62, "magnetic_order": "ferromagnetic", "kind_of_order_is_decided_in_this_method": false}, "notes_on_the_results": {"notes": ["The run for the nuclei lost most of the crystal's weak moments, so its values aren't those of the magnetic state.", "At Ir1, a coarser mesh of k-points changes the quadrupole splitting by 0.07 mm/s.", "At Ir1 the calculation gives a contact hyperfine field of +0.1 T, counted as positive along the crystal's net spin moment.", "At Ir2 the calculation gives a contact hyperfine field of zero.", "At Ir3 the calculation gives a contact hyperfine field of zero.", "By Löwdin's projections, Ir1's d orbitals hold 8.02 electrons, and dxy + dx²−y² − (dxz + dyz)/2 − dz² is +0.03, with z along the axis of Vzz; Ir2's d orbitals hold 8.00 electrons, and dxy + dx²−y² − (dxz + dyz)/2 − dz² is −0.15, with z along the axis of Vzz; Ir3's d orbitals hold 8.02 electrons, and dxy + dx²−y² − (dxz + dyz)/2 − dz² is +0.01, with z along the axis of Vzz. These counts move charge from anions to cations, so they compare only between sites with like neighbours, and to about 0.03 electron. A positive imbalance makes Vzz more positive, but uneven p orbitals, which aren't counted, often outweigh it.", "The remaining notes are on the crystal's structure and ground state.", "The magnetic order is undecided, since the lowest states are too close to rank with confidence. DFT often gives a metal weak moments that the real one lacks, so this one's may not be real.", "Spin–orbit coupling takes the ground state's largest spin moment from 0.25 to 0.16 μB."]}, "run_times": {"this_property": ["Our DFT code, r²SCAN single point with electric field gradients (10 atoms, 2,646 k-points, spin-polarised, 800 eV cutoff): 18 min on 16 vCPUs (Intel Xeon).", "Our DFT code, r²SCAN single point with electric field gradients (10 atoms, 1,156 k-points, spin-polarised, 800 eV cutoff): 17 min on 32 vCPUs (Intel Xeon).", "Our DFT code, r²SCAN single point with electric field gradients, with its SCF unconverged, 2 runs (10 atoms, 1,156 k-points, spin-polarised, 800 eV cutoff): 20 to 31 min each on 16 vCPUs (Intel Xeon).", "Our DFT code, r²SCAN single point (10 atoms, 512 k-points, spin-polarised): 3.6 min on 4 vCPUs (Intel Xeon).", "Together these used 27 vCPU-hours."]}}